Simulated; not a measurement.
{"formula": "LiScZrS4", "space_group": "Imma", "property": "effective masses", "method": {"name": "r²SCAN without spin–orbit coupling or phonons, as the bare bands' conductivity masses, averaged over each edge's carriers at 300 K", "program": "The DFT code and BoltzTraP2 26.3.1", "known_error": "In our tests against HSE06 with spin–orbit coupling, r²SCAN's mean masses were 8% off for the electrons of 12 semiconductors and 13% off for the holes of nine, which were mostly too light."}, "notes": ["A carrier's mass is the harmonic mean over directions.", "The distance to the next band is the least at one k-point, among the states within 0.1 eV of the edge.", "Spin–orbit coupling splits a degenerate valence top, and can make the holes' density-of-states mass lighter.", "The remaining notes are on the crystal's structure and ground state.", "The gap in r²SCAN is typically 20 to 30% too narrow, by our tests."], "structure": {"cell": {"a": 7.52, "b": 7.513, "c": 10.626}, "sites": [["Li", "4e", 0, 0.25, 0.6188], ["Sc", "4a", 0, 0, 0], ["Zr", "4c", 0.25, 0.25, 0.25], ["S", "8h", 0, 0.0145, 0.2448], ["S", "8i", 0.2347, 0.25, 0.0096]], "relaxed_in": "r²SCAN", "starting_structure": "a calculated one from the Alexandria database"}, "values": {"electron_mass_mₑ": 0.53, "electron_masses_by_direction_mₑ": {"along a": 0.34, "along b": 0.61, "along c": 0.87}, "electron_density_of_states_mass_mₑ": 0.54, "effective_density_of_conduction_states_at_300_K_per_cm3": 1e+19, "conduction_bottom_at": "Γ", "distance_to_the_next_conduction_band_eV": 0.08, "hole_mass_mₑ": 1.0, "hole_masses_by_direction_mₑ": {"along b": 0.92, "along c": 0.99, "along a": 1.1}, "hole_density_of_states_mass_mₑ": 2.2, "effective_density_of_valence_states_at_300_K_per_cm3": 8.1e+19, "valence_top_at": "Γ", "distance_to_the_next_valence_band_eV": 0.0}, "ground_state": {"method": "r²SCAN", "program": "dft", "energy_above_hull_meV_per_atom": 0, "magnetic_order": "none"}, "notes_on_the_results": {"notes": ["Two bands meet at the valence top, to within 5 meV."]}, "run_times": {"this_property": ["r²SCAN single point with band energies (14 atoms, 3×3×3 k-mesh, bands at 38 k-points): 11 s on 4 vCPUs (Intel Xeon).", "r²SCAN single point with band energies, 5 runs (14 atoms, 3×3×3 k-mesh): from 9 s (bands at 192 k-points) to 18 s (bands at 252 k-points) on 16 vCPUs, summing to 65 s.", "BoltzTraP2, band interpolation and Boltzmann transport (14 atoms, 5 bands, 696 irreducible k-points): 18 s on 4 vCPUs (Intel Xeon).", "Together these used 19 vCPU-minutes."]}}